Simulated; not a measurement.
{"formula": "ZnSb2O6", "space_group": "P4_2/mnm", "property": "a U for most anions' p and metals' d shells, and the gap", "method": {"name": "ACBN0, starting from the crystal as relaxed in r²SCAN", "program": "Octopus 16.4; Quantum ESPRESSO 7.5", "run_in": "PBEsol+U by ACBN0", "as_run": ["Octopus calculated a U, less its J, for each shell below, from its own orbitals and occupations by ACBN0, self-consistently in PBEsol, without spin or spin–orbit coupling and with no atom moved."], "by_quantity": ["band gap: PBEsol with ACBN0's U's"], "in_general": "ACBN0 gives most anions' p shells and most metals' filled or filling d shells a U, from their Hartree–Fock energy, self-consistently in PBEsol without spin–orbit coupling. Its orbitals aren't orthogonalised, which can change gaps by 1 eV. A magnet starts from its ground state's order, and its orbitals' states aren't searched. On 67 crystals, four magnetic, our tests missed measured gaps by 0.5 eV on average, and by up to 2.4. Octopus calculates the U's and the bands, and Quantum ESPRESSO checks the gap with the same U's. Our own scripts read the gaps from them."}, "notes": ["Octopus calculated a U, less its J, for each shell below, from its own orbitals and occupations by ACBN0, self-consistently in PBEsol, without spin or spin–orbit coupling and with no atom moved.", "The band edges were sought on the k-mesh, and at the ground state's own edges and nearest valleys."], "values": {"band_gap_by_ACBN0_in_eV": 2.48, "mean_U_of_the_most_electronegative_anion's_p_shell_by_ACBN0_in_eV": 6.6}, "structure": {"cell": {"a": 4.682, "c": 9.294}, "sites": [["Zn", "2a", 0, 0, 0], ["Sb", "4e", 0, 0, 0.3322], ["O", "4f", 0.3111, 0.3111, 0], ["O", "8j", 0.3007, 0.3007, 0.3267]], "relaxed_in": "r²SCAN", "starting_structure": "a measured one from the Crystallography Open Database"}, "notes_on_the_results": {"notes": ["Hubbard U: Sb 4d 18.17, Zn 3d 3.32, O1 2p 6.58 and O2 2p 6.63 eV. No other shell gets one. A state counts towards a U by its share on that shell, so the U is smaller, often by half, where the shell's band mixes with another.", "Band gap: those U's give 2.48 eV (Quantum ESPRESSO, which checks it, gives 2.45 eV). It is indirect, and the least direct one is 2.90 eV. In plain PBEsol, on the same structure, the gap is 0.96 eV."]}, "run_times": {"this_calculation": ["Octopus, PBEsol ACBN0 self-consistent DFT+U ground state with a second run without U (18 atoms, 32 k-points, 28×28×56 real-space grid): 31 min on 16 vCPUs (AMD EPYC)."]}}